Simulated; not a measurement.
{"formula": "FeNbO4", "space_group": "P2/c", "property": "Bader charges", "method": {"name": "r²SCAN+U (U = 2.5 eV on Fe), with Bader's analysis of the density", "program": "our DFT code", "known_error": "In our tests on over 100 crystals, our DFT code's and VASP's mean charges of an element differed by 0.01 e in the median, and by about 0.3 e at most, in perchlorates, where our DFT code's match a calculation with all the electrons."}, "notes": ["A Bader charge is not an oxidation state: in a salt it's usually smaller, and in an alloy it also counts how the atoms share the space.", "Our own script averages the atoms' charges, and gives any maximum of the density on a bond between two like atoms of a non-metal or metalloid to those atoms.", "The remaining notes are on the crystal's structure and ground state.", "In our tests on oxides, the gap in r²SCAN with a U missed measured ones by 0.5 eV on average, and was about as often too wide as too narrow.", "r²SCAN+U can choose the wrong magnetic order, or give one to a crystal that really has none."], "values": {"mean_charges_e": {"Fe": 1.99, "Nb": 2.87, "O": -1.22}, "mean_basin_volumes_Å3": {"Fe": 7.6, "Nb": 9.1, "O": 12.2}}, "structure": {"cell": {"a": 4.667, "b": 5.631, "c": 4.994, "beta": 90.55}, "sites": [["Fe", "2e", 0, 0.1695, 0.25], ["Nb", "2f", 0.5, 0.684, 0.25], ["O", "4g", 0.2315, 0.1153, 0.917], ["O", "4g", 0.275, 0.3873, 0.4237]], "relaxed_in": "r²SCAN+U (U = 2.5 eV on Fe)", "starting_structure": "a measured one from the Crystallography Open Database"}, "ground_state": {"method": "r²SCAN+U", "program": "our DFT code", "energy_above_hull_meV_per_atom": 0, "magnetic_order": "antiferromagnetic"}, "run_times": {"this_property": ["Our DFT code, r²SCAN+U single point with Bader charges (24 atoms, 150 k-points, spin-polarised): 24 s on 16 vCPUs (AMD EPYC)."]}}